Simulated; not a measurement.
{"series": "H in the O vacancy → the vacancy + H on a nearby anion, in a cell of charge +1, at the vacancy that O133 leaves in a stack of amorphous HfO₂ on amorphous InGa₃Zn₂O₈, and in stacks made from the same glass, by the channel's share of In among In and Ga", "what_changes": "the channel's share of In among In and Ga, and with it the glass's own bonds and built-in field, as it rearranged when its cations were replaced. So a change between members is partly an accident of this small cell, and needn't have the sign of the mean over a film", "about": "These values are gathered from the members' own records, and the series may have further members that aren't given here. A pair of members is compared in the methods that have both. The methods disagree on it if two put it in opposite orders, each by more than any stated margin, and it's otherwise too close to tell if one is within that margin. Signs are counted likewise. A percentage is null where the mean size is within the margin. Agreement between methods doesn't show that they're right.", "quantities": [{"quantity": "the barrier from the start, in eV", "methods_and_checks": ["Plane-wave PAW DFT, with waves that fade out about a cutoff of 510 eV and end at 561, the one k-point (¼, ¼, ¼) and 0.01 eV of Gaussian smearing. A learned potential proposed each route, and r²SCAN and HSE06 each relaxed its ends and its elastic band, unless a member's note says otherwise. The other hybrids are single points on HSE06's path, and the other functionals on r²SCAN's. Each member has its own lowest route, so the partner atoms can differ, as well as what the series changes. A route has a start and an end. Each is this route's own local minimum, with the reactants or the products side by side, and their lowest form can lie well under it. Against 10 measured activation energies of H₂'s reaction with dangling bonds and of the H's loss, with zero-point terms, HSE06 was 0.35 eV off on average (16% of their size). That missed our marks, but beat predicting no change between like cases. The others' mean misses were: HISS 0.36 eV (17%), r²SCAN 0.39 eV (18%). At the Si and Ge of a channel, its barriers counted from H₂ in the gas were on average 0.33 eV too low (21%), and its energies to free an H atom 0.48 eV too high (18%). Some of the measured barriers count from H₂ dissolved in the oxide, which could move that first error by 0.1 eV (6%) either way. Those are all in Si, SiGe, SiC or SiO₂, and no other material's, passivant's or step's energy was checked."], "members": [{"member": "25%: a vacancy of O, with amorphous InGa₃Zn₂O₈", "note": "In HSE06 the path passes a well of at least 0.32 eV, so it is more than one step, and only one of its tops was climbed. The two paths differ in whether In32–O233 changes, so some of the functionals' spread may come from that.", "HSE06": 1.21, "HISS": 1.21, "r²SCAN": 1.43}, {"member": "50%: a vacancy of O, with amorphous InGaZnO₄", "note": "In r²SCAN another route's start, with the reactants placed otherwise, lies 0.11 eV under this one's, so the barrier from there is that much higher.", "HSE06": 1.17, "HISS": 1.34, "r²SCAN": 1.16}, {"member": "75%: a vacancy of O, with amorphous In₃GaZn₂O₈", "note": "In HSE06 and r²SCAN an atom over 5 Å away moves by over 0.4 Å between the ends, so the energies may include a change in the stack itself. In r²SCAN the program warned that an end may lie above its minimum, which would make the barrier from it too low. The two paths differ in whether Zn43–O245 changes, so some of the functionals' spread may come from that.", "HSE06": 1.43, "HISS": 1.62, "r²SCAN": 1.36}], "agreement": {"margin": 0.05, "all methods": {"on_each_member's_sign": {"agree": 3, "disagree": 0}, "on_each_pair's_order": {"agree": 1, "disagree": 2}}, "HISS against HSE06": {"on_each_member's_sign": {"agree": 3, "disagree": 0}, "on_each_pair's_order": {"agree": 2, "disagree": 0, "too_close_to_tell": 1}, "mean_difference": 0.12, "mean_absolute_difference_as_percent_of_the_mean_size": 9.4, "mean_absolute_difference_in_changes_between_members_as_percent_of_their_mean_size": 73.1}, "r²SCAN against HSE06": {"on_each_member's_sign": {"agree": 3, "disagree": 0}, "on_each_pair's_order": {"agree": 1, "disagree": 1, "too_close_to_tell": 1}, "mean_difference": 0.0467, "mean_absolute_difference_as_percent_of_the_mean_size": 7.9, "mean_absolute_difference_in_changes_between_members_as_percent_of_their_mean_size": 111.5}}}, {"quantity": "the reverse barrier, in eV", "methods_and_checks": ["Plane-wave PAW DFT, with waves that fade out about a cutoff of 510 eV and end at 561, the one k-point (¼, ¼, ¼) and 0.01 eV of Gaussian smearing. A learned potential proposed each route, and r²SCAN and HSE06 each relaxed its ends and its elastic band, unless a member's note says otherwise. The other hybrids are single points on HSE06's path, and the other functionals on r²SCAN's. Each member has its own lowest route, so the partner atoms can differ, as well as what the series changes. A route has a start and an end. Each is this route's own local minimum, with the reactants or the products side by side, and their lowest form can lie well under it. Against 10 measured activation energies of H₂'s reaction with dangling bonds and of the H's loss, with zero-point terms, HSE06 was 0.35 eV off on average (16% of their size). That missed our marks, but beat predicting no change between like cases. The others' mean misses were: HISS 0.36 eV (17%), r²SCAN 0.39 eV (18%). At the Si and Ge of a channel, its barriers counted from H₂ in the gas were on average 0.33 eV too low (21%), and its energies to free an H atom 0.48 eV too high (18%). Some of the measured barriers count from H₂ dissolved in the oxide, which could move that first error by 0.1 eV (6%) either way. Those are all in Si, SiGe, SiC or SiO₂, and no other material's, passivant's or step's energy was checked."], "members": [{"member": "25%: a vacancy of O, with amorphous InGa₃Zn₂O₈", "note": "In HSE06 the path passes a well of at least 0.32 eV, so it is more than one step, and only one of its tops was climbed. The two paths differ in whether In32–O233 changes, so some of the functionals' spread may come from that.", "HSE06": 1.56, "HISS": 1.46, "r²SCAN": 1.59}, {"member": "50%: a vacancy of O, with amorphous InGaZnO₄", "note": "In r²SCAN another route's start, with the reactants placed otherwise, lies 0.11 eV under this one's, so the barrier from there is that much higher.", "HSE06": 1.63, "HISS": 1.63, "r²SCAN": 1.57}, {"member": "75%: a vacancy of O, with amorphous In₃GaZn₂O₈", "note": "In HSE06 and r²SCAN an atom over 5 Å away moves by over 0.4 Å between the ends, so the energies may include a change in the stack itself. In r²SCAN the program warned that an end may lie above its minimum, which would make the barrier from it too low. The two paths differ in whether Zn43–O245 changes, so some of the functionals' spread may come from that.", "HSE06": 1.15, "HISS": 1.11, "r²SCAN": 1.2}], "agreement": {"margin": 0.05, "all methods": {"on_each_member's_sign": {"agree": 3, "disagree": 0}, "on_each_pair's_order": {"agree": 2, "disagree": 0, "too_close_to_tell": 1}}, "HISS against HSE06": {"on_each_member's_sign": {"agree": 3, "disagree": 0}, "on_each_pair's_order": {"agree": 3, "disagree": 0}, "mean_difference": -0.0467, "mean_absolute_difference_as_percent_of_the_mean_size": 3.2, "mean_absolute_difference_in_changes_between_members_as_percent_of_their_mean_size": 20.8}, "r²SCAN against HSE06": {"on_each_member's_sign": {"agree": 3, "disagree": 0}, "on_each_pair's_order": {"agree": 2, "disagree": 0, "too_close_to_tell": 1}, "mean_difference": 0.00667, "mean_absolute_difference_as_percent_of_the_mean_size": 3.2, "mean_absolute_difference_in_changes_between_members_as_percent_of_their_mean_size": 22.9}}}, {"quantity": "the reaction energy, in eV", "methods_and_checks": ["Plane-wave PAW DFT, with waves that fade out about a cutoff of 510 eV and end at 561, the one k-point (¼, ¼, ¼) and 0.01 eV of Gaussian smearing. A learned potential proposed each route, and r²SCAN and HSE06 each relaxed its ends and its elastic band, unless a member's note says otherwise. The other hybrids are single points on HSE06's path, and the other functionals on r²SCAN's. Each member has its own lowest route, so the partner atoms can differ, as well as what the series changes. A route has a start and an end. Each is this route's own local minimum, with the reactants or the products side by side, and their lowest form can lie well under it. Against 10 measured activation energies of H₂'s reaction with dangling bonds and of the H's loss, with zero-point terms, HSE06 was 0.35 eV off on average (16% of their size). That missed our marks, but beat predicting no change between like cases. The others' mean misses were: HISS 0.36 eV (17%), r²SCAN 0.39 eV (18%). At the Si and Ge of a channel, its barriers counted from H₂ in the gas were on average 0.33 eV too low (21%), and its energies to free an H atom 0.48 eV too high (18%). Some of the measured barriers count from H₂ dissolved in the oxide, which could move that first error by 0.1 eV (6%) either way. Those are all in Si, SiGe, SiC or SiO₂, and no other material's, passivant's or step's energy was checked."], "members": [{"member": "25%: a vacancy of O, with amorphous InGa₃Zn₂O₈", "note": "In HSE06 the path passes a well of at least 0.32 eV, so it is more than one step, and only one of its tops was climbed. The two paths differ in whether In32–O233 changes, so some of the functionals' spread may come from that.", "HSE06": -0.35, "HISS": -0.25, "r²SCAN": -0.17}, {"member": "50%: a vacancy of O, with amorphous InGaZnO₄", "note": "In r²SCAN another route's start, with the reactants placed otherwise, lies 0.11 eV under this one's, so the barrier from there is that much higher.", "HSE06": -0.46, "HISS": -0.29, "r²SCAN": -0.4}, {"member": "75%: a vacancy of O, with amorphous In₃GaZn₂O₈", "note": "In HSE06 and r²SCAN an atom over 5 Å away moves by over 0.4 Å between the ends, so the energies may include a change in the stack itself. In r²SCAN the program warned that an end may lie above its minimum, which would make the barrier from it too low. The two paths differ in whether Zn43–O245 changes, so some of the functionals' spread may come from that.", "HSE06": 0.28, "HISS": 0.51, "r²SCAN": 0.16}], "agreement": {"margin": 0.05, "all methods": {"on_each_member's_sign": {"agree": 3, "disagree": 0}, "on_each_pair's_order": {"agree": 2, "disagree": 0, "too_close_to_tell": 1}}, "HISS against HSE06": {"on_each_member's_sign": {"agree": 3, "disagree": 0}, "on_each_pair's_order": {"agree": 2, "disagree": 0, "too_close_to_tell": 1}, "mean_difference": 0.167, "mean_absolute_difference_as_percent_of_the_mean_size": 45.9, "mean_absolute_difference_in_changes_between_members_as_percent_of_their_mean_size": 17.6}, "r²SCAN against HSE06": {"on_each_member's_sign": {"agree": 3, "disagree": 0}, "on_each_pair's_order": {"agree": 3, "disagree": 0}, "mean_difference": 0.04, "mean_absolute_difference_as_percent_of_the_mean_size": 33.0, "mean_absolute_difference_in_changes_between_members_as_percent_of_their_mean_size": 40.5}}}]}